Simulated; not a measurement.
{"subject": "A step of wet etching: the Mo–O bond of MoO₂(OH)–OMoO₂OH, attacked in water by OH⁻, with 1 further water molecule", "context": "The cluster is a free molecule that stands for one site of MoO₃, as on the metal in an oxidising bath, with no lattice to hold it. A metal starts with at most four neighbours here, fewer than it has in many solids, and so may react far more easily than its film. Its levels include its uptake of water, which is taken to be fast, so they aren't like for like with a nonmetal's. It can take up only the case's own few waters, which it shares with any second metal, so it may still have too few. The etchant is met in TMAH, KOH and ammonia baths. Clusters and etchants are crossed systematically, so this needn't be a workable etch, and one step's rate isn't a film's etch rate.", "cluster_smiles": "[O]=[Mo](=[O])([OH])[O:2][Mo:1](=[O])(=[O])[OH]", "etchant_smiles": "[OH-:3]", "numbered_atoms": "1 is the centre, 2 leaves it, and 3 or an atom like it attacks. Protons on N, O, S and halogens are free to move, so the names are of the starting forms.", "total_charge": -1, "method": {"search": "A learned potential (OrbMol-v2), with a correction for the solvent that we fitted to DFT, searched at random for the complexes, intermediates and saddles, with protons passing directly or by way of the other molecules. It kept only paths on which the named etchant breaks the named bond, though a water may bind the centre too, and which leave the cluster's other bonds whole. So an attack by another of the molecules, on another bond or on a capping group may be faster. It also left out structures with a further bridge to a metal, which can be much lower. Most of that search ran on a quicker network that we taught to copy the potential, which then refined the lowest. A second search tried more of the waters on each metal, and other ways of sharing them and their protons, at the minima and saddles of the likelier paths, and a third did so again at those that then seemed to decide the barrier. DFT converged those that seemed clearly lower, and ωB97M-V chose among them. B3LYP-D4 binds each of a metal's ligands about 10 kJ/mol more weakly than ωB97M-V. That, and its liking for H₃O⁺, were then allowed for in choosing those forms, the paths and the side wells. All structures are closed shells, so no path by way of radicals, or of the solid's own electrons and holes, was searched.", "structures_and_vibrations": "B3LYP-D4 in PySCF, in a C-PCM continuum of water with SMD's radii (but at least 2 Å for metals), then converged the lowest candidates, followed each saddle downhill to both its ends by relaxations in short steps, and gave the vibrations, by differences of its forces. Its basis is def2-SVP on H to F, and def2-TZVP on heavier atoms without the main groups' f functions, with diffuse functions on N, chalcogens and halogens. Every structure, vibration and energy here is from DFT or beyond. ", "energies": "Final energies are single points by PySCF, in the def2-TZVPD basis with density fitting, in SMD's continuum of water at 25 °C, with SMD18's radii for Br and I and at least 2 Å for each metal. Elements past Kr have def2's scalar-relativistic core potentials, and there is no other relativity, no spin–orbit coupling and no counterpoise correction. The second continuum is C-PCM, with 1.2 times the van der Waals radii (1.32 Å for H, and at least 2.4 Å for metals) and no surface tensions. The values in a vacuum are on the same structures. There most ions with two or more negative charges don't bind their last electrons, which only the basis holds in. CCSD(T) is a composite estimate of its basis limit in a vacuum, with ωB97M-V's solvation energy added: Hartree–Fock in quadruple zeta, MP2's correlation extrapolated from triple and quadruple zeta (both by PySCF), and Psi4's DLPNO-CCSD(T) less its local MP2 in triple zeta, with its normal cut-offs, but for a tight one on pairs and looser ones on triples. The bases are jun-cc-pV(n+d)Z for H, B to F and Al to Cl, cc-pwCVnZ for the d block, and aug-cc-pwCVnZ less its highest diffuse shell for the heavier p block, with core potentials from Cu on. The d block's outer cores and the heavier p block's d shells are correlated, and other cores are frozen. On 14 small reactions of ours, the local approximation was 0.014 eV (0.6% of their mean size) from canonical CCSD(T) on average, and at most 0.04 eV (3%), and bound every complex a little too weakly.", "charges_and_bond_orders": "Charges, Wiberg's bond orders (both in intrinsic atomic orbitals) and frontier levels are ωB97M-V's in SMD. Atoms are numbered by their lines in that point's own structure, and angles are in degrees.", "free_energies": "A free energy adds to each method's energy the zero-point and thermal terms of a rigid rotor and harmonic oscillator, with Grimme's free-rotor entropy for soft modes, at 1 mol/L. Each state is the lowest arrangement that was found for it, with no symmetry number or entropy of conformers, so values are for one bond. Changes of conformer and of hydrogen bonds, the moves of protons away from an intermediate's centre or within the reactants' and products' complexes, and a metal's uptake of water are all taken to be fast.", "barriers_and_rates": "The barrier is the largest rise in free energy along the path, from the separate reactants, their complex, or any intermediate that is reached before that rise's top. B3LYP-D4, with estimated thermal terms, judges which minima off the path are so reached. But where such a minimum seemed deep enough to raise the barrier, and its way in lay within about 30 kJ/mol of that top, ωB97M-V at 25 °C settles it for all methods. Every method's barrier is along the path that is lowest by ωB97M-V, which needn't be its own lowest. Rates are Eyring's, with no tunnelling or recrossing. The continuum is that of pure water at 25 °C at every temperature, which is a rough stand-in for a hot or concentrated bath, and its own entropy is counted in the energy. Bringing molecules together costs a gas's entropy here, so a barrier from the separate reactants probably grows too fast with temperature, by roughly 15 kJ/mol in 100 K, and these rates give no reliable activation energy."}, "known_errors": "These calculations missed their check against measurements, in every method. On 31 measured rates of molecules in water, ωB97M-V's barriers are 13 kJ/mol (17%) off on average, which is over a hundredfold in rate. It orders 49 of 53 clearly different pairs of molecules' rates rightly, but its differences are about as far off as the measured ones are large. Against 19 etch rates of Si, Ge and their compounds, each taken as one site's barrier, it's 27 kJ/mol (30%) off, and orders only 16 of 21 clear pairs rightly, so it doesn't predict selectivities. Its 22 activation energies are 30 kJ/mol (51%) too low on average. No molecule tested an oxidation, fluoride's attack on Si, or any bond of Si or Ge but Si–O, and nothing tested HfO₂, ZrO₂, a low-k film or any III–V compound but AlN. For metals, ωB97M-V's barriers are 15 kJ/mol (29%) too low on average for eight exchanges on dissolved Al and Ga. Against nine etch rates of metals' oxides they are 44 (54%) too low, and order only 8 of 14 clear pairs rightly. The continuum alone hydrates a small ion too weakly, so with few waters the separate reactants lie too high, by tens of kJ/mol where there are none, and the levels above them are too low. The barrier can still be much higher, with so little water to carry a proton or hydrate the group that leaves. Water's own path also runs in such a bath, so a barrier above water's doesn't mean that this etchant slows the step. In our own tests, three new searches in place of the one, with an earlier and less thorough way of following them up, moved 102 barriers by 4 kJ/mol (6%) on average, 13 of them by over 10, and by at most 26. Converging and vibrating the structures again in a triple-zeta basis on every atom moved 21 smaller cases' barriers by 1.2 kJ/mol (1.4%) on average, and by at most 4. The forces leave out the grid's response. Adding it, on a finer grid, moved 34 structures' free energies by 0.3 kJ/mol on average (0.4% of a typical barrier), and by at most 3.", "separate_reactants": {"about": "The zero of every level is the cluster alone at 1 mol/L, and the etchant together with its waters at 1 mol/L, each in the continuum. Its metal has taken up no more water there, so the other levels include any that it then binds.", "cluster": {"centre": "Mo6", "centre's_charge": 1.97, "centre's_neighbours": [{"atoms": "Mo6–O5", "group": "O(Mo), which leaves", "length_ang": 1.88, "bond_order": 0.76, "charge": -0.8, "hydrogen_bonds_accepted": 0}, {"atoms": "Mo6–O7", "group": "O", "length_ang": 1.697, "bond_order": 1.72, "charge": -0.62, "hydrogen_bonds_accepted": 0, "angle_from_the_leaving_atom": 110}, {"atoms": "Mo6–O8", "group": "O", "length_ang": 1.695, "bond_order": 1.73, "charge": -0.61, "hydrogen_bonds_accepted": 0, "angle_from_the_leaving_atom": 108}, {"atoms": "Mo6–O9", "group": "OH", "length_ang": 1.867, "bond_order": 0.87, "charge": -0.77, "hydrogen_bonds_accepted": 0, "angle_from_the_leaving_atom": 111}], "highest_filled_eV": -11.493, "lowest_empty_eV": -0.696, "imaginary_modes_counted_as_real_per_cm": ["28i"]}, "etchant_with_its_waters": {"molecules": "OH⁻ + H₂O", "highest_filled_eV": -9.357}}, "mechanism": "hydrolysis, in which the metal's uptake of water isn't counted as a step of its own", "lowest_path_found": [{"point": "the reactants' complex", "molecules": "Mo₂O₇²⁻ + H₃O⁺ + H₂O", "free_energy_at_25_C_kJ_per_mol": {"ωB97M-V": -103.7, "PBE0-D3(BJ)": -120.1, "r²SCAN-D4": -126.0, "LC-ωPBE-D3(BJ)": -102.0, "ωB97M-V in C-PCM": -123.5}, "energy_without_thermal_terms_by_ωB97M-V_kJ_per_mol": -183.2, "centre": "Mo6", "centre's_charge": 1.89, "centre's_neighbours": [{"atoms": "Mo6–O5", "group": "O(Mo), which leaves", "length_ang": 1.899, "bond_order": 0.72, "charge": -0.86, "hydrogen_bonds_accepted": 0}, {"atoms": "Mo6–O7", "group": "O", "length_ang": 1.727, "bond_order": 1.56, "charge": -0.75, "hydrogen_bonds_accepted": 0, "angle_from_the_leaving_atom": 111}, {"atoms": "Mo6–O8", "group": "O", "length_ang": 1.739, "bond_order": 1.47, "charge": -0.77, "hydrogen_bonds_accepted": 1, "angle_from_the_leaving_atom": 109}, {"atoms": "Mo6–O9", "group": "O", "length_ang": 1.755, "bond_order": 1.37, "charge": -0.79, "hydrogen_bonds_accepted": 1, "angle_from_the_leaving_atom": 109}]}, {"point": "saddle 1", "what": "Between the two ends of its descents, Mo6–O5 breaks.", "unstable_mode_per_cm": "64i", "that_mode_mostly_changes": ["O5–Mo6"], "free_energy_at_25_C_kJ_per_mol": {"ωB97M-V": -92.2, "PBE0-D3(BJ)": -98.4, "r²SCAN-D4": -106.6, "LC-ωPBE-D3(BJ)": -87.7, "ωB97M-V in C-PCM": -137.9}, "energy_without_thermal_terms_by_ωB97M-V_kJ_per_mol": -158.2, "centre": "Mo6", "centre's_charge": 1.94, "centre's_neighbours": [{"atoms": "Mo6–O5", "group": "O(Mo), which leaves", "length_ang": 2.863, "bond_order": 0.07, "charge": -0.78, "hydrogen_bonds_accepted": 0}, {"atoms": "Mo6–O7", "group": "O", "length_ang": 1.714, "bond_order": 1.58, "charge": -0.67, "hydrogen_bonds_accepted": 1, "angle_from_the_leaving_atom": 78}, {"atoms": "Mo6–O8", "group": "O", "length_ang": 1.7, "bond_order": 1.73, "charge": -0.62, "hydrogen_bonds_accepted": 0, "angle_from_the_leaving_atom": 169}, {"atoms": "Mo6–O9", "group": "OH", "length_ang": 1.849, "bond_order": 0.93, "charge": -0.78, "hydrogen_bonds_accepted": 0, "angle_from_the_leaving_atom": 80}, {"atoms": "Mo6–O10", "group": "OH", "length_ang": 1.885, "bond_order": 0.83, "charge": -0.8, "hydrogen_bonds_accepted": 0, "angle_from_the_leaving_atom": 65}]}, {"point": "the products' complex", "molecules": "MoHO₄⁻ + MoH₂O₄ + H₂O", "free_energy_at_25_C_kJ_per_mol": {"ωB97M-V": -99.8, "PBE0-D3(BJ)": -112.7, "r²SCAN-D4": -116.7, "LC-ωPBE-D3(BJ)": -98.4, "ωB97M-V in C-PCM": -135.7}, "energy_without_thermal_terms_by_ωB97M-V_kJ_per_mol": -161.6, "centre": "Mo6", "centre's_charge": 1.96, "centre's_neighbours": [{"atoms": "Mo6–O5", "group": "O(Mo), which leaves", "length_ang": 3.82, "bond_order": 0, "charge": -0.79, "hydrogen_bonds_accepted": 1}, {"atoms": "Mo6–O7", "group": "O", "length_ang": 1.708, "bond_order": 1.67, "charge": -0.67, "hydrogen_bonds_accepted": 0}, {"atoms": "Mo6–O8", "group": "OH", "length_ang": 1.842, "bond_order": 0.95, "charge": -0.79, "hydrogen_bonds_accepted": 0}, {"atoms": "Mo6–O9", "group": "OH", "length_ang": 1.854, "bond_order": 0.91, "charge": -0.79, "hydrogen_bonds_accepted": 0}, {"atoms": "Mo6–O10", "group": "O", "length_ang": 1.717, "bond_order": 1.58, "charge": -0.68, "hydrogen_bonds_accepted": 1}]}], "barrier": {"at_25_C_kJ_per_mol": {"ωB97M-V": 11.5, "PBE0-D3(BJ)": 21.7, "r²SCAN-D4": 19.4, "LC-ωPBE-D3(BJ)": 14.3, "ωB97M-V in C-PCM": 0.0}, "range_over_the_methods_kJ_per_mol": 21.7, "that_range_as_percent_of_ωB97M-V's_barrier": 188, "by_ωB97M-V_it_runs": "from the reactants' complex to saddle 1", "its_parts_by_ωB97M-V_kJ_per_mol": {"energy_in_a_vacuum": 5.1, "the_continuum": 19.9, "zero_point_energy": -11.1, "thermal_enthalpy": 1.8, "minus_T_times_entropy": -4.1}, "the_same_rise_by_the_structures'_B3LYP-D4_kJ_per_mol": 32.0}, "rates": [{"celsius": 25, "barrier_by_ωB97M-V_kJ_per_mol": 11.5, "log10_of_the_rate_per_second_with_1_mol_per_L_of_etchant": {"ωB97M-V": 10.8, "PBE0-D3(BJ)": 9.0, "r²SCAN-D4": 9.4, "LC-ωPBE-D3(BJ)": 10.3, "ωB97M-V in C-PCM": 12.8}}, {"celsius": 80, "barrier_by_ωB97M-V_kJ_per_mol": 11.1, "log10_of_the_rate_per_second_with_1_mol_per_L_of_etchant": {"ωB97M-V": 11.2, "PBE0-D3(BJ)": 9.7, "r²SCAN-D4": 10.1, "LC-ωPBE-D3(BJ)": 10.8, "ωB97M-V in C-PCM": 12.9}}], "net_reaction": {"about": "That bond's reaction with the neutral reagent, between separate molecules in the continuum with no explicit water, each at 1 mol/L but for water, which is pure. Against eight measured equilibria, ωB97M-V's net reactions are 28 kJ/mol (109%) too favourable for the four in which HF replaces a borate's OH, and 6 (47%) off on average for the rest.", "smiles": "O + [O]=[Mo](=[O])([OH])[O][Mo](=[O])(=[O])[OH] >> [O]=[Mo](=[O])([OH])[OH] + [O]=[Mo](=[O])([OH])[OH]", "free_energy_at_25_C_kJ_per_mol": {"ωB97M-V": 1.7, "PBE0-D3(BJ)": 5.8, "r²SCAN-D4": 2.4, "LC-ωPBE-D3(BJ)": 6.6, "CCSD(T)": 15.6, "ωB97M-V in C-PCM": -2.0}, "energy_without_thermal_terms_by_ωB97M-V_kJ_per_mol": 19.5}, "starts_in_the_search": 12296, "series": ["MO₂(OH)–OMO₂OH, in which what changes is the element M", "MoO₂(OH)–OMoO₂OH with each etchant"], "structures_ang": {"the separate cluster": ["O 0.013 0.832 -2.370", "Mo 0.244 -0.690 -1.662", "O 1.974 -1.318 -1.981", "O -0.847 -1.778 -2.377", "O -0.124 -0.597 0.179", "Mo -0.273 0.577 1.640", "O 0.750 1.913 1.423", "O 0.221 -0.248 3.037", "O -2.016 1.222 1.820", "H 2.702 -0.685 -2.125", "H -2.645 0.774 2.417"], "the reactants' complex": ["O -0.474 1.848 1.602", "Mo -0.768 0.172 1.958", "O -1.140 -0.016 3.633", "O -2.115 -0.379 0.978", "O 0.776 -0.836 1.501", "Mo 1.704 -1.246 -0.105", "O 2.973 -2.376 0.200", "O 2.364 0.220 -0.766", "O 0.567 -1.917 -1.261", "O 0.057 1.840 -1.188", "O -1.398 -0.208 -1.533", "H -1.820 -0.296 -0.613", "H -0.140 2.040 -0.245", "H 0.946 1.422 -1.152", "H -0.698 -0.941 -1.550", "H -0.833 0.673 -1.460"], "saddle 1": ["O 1.618 -1.382 1.078", "Mo 2.042 0.005 0.083", "O 3.671 -0.142 -0.478", "O 1.894 1.600 1.069", "O 0.926 0.015 -1.255", "Mo -1.656 -1.150 -0.840", "O -1.827 0.359 -0.046", "O -3.194 -1.872 -0.919", "O -0.620 -2.316 0.154", "O -1.149 -0.956 -2.645", "O -0.617 2.394 1.406", "H 0.963 1.936 1.252", "H 0.250 -2.001 0.578", "H -0.282 -0.494 -2.679", "H -0.923 2.314 2.323", "H -1.097 1.690 0.915"], "the products' complex": ["O 0.642 -1.064 -1.863", "Mo -0.960 -1.573 -1.391", "O -1.508 -2.819 -2.452", "O -0.924 -2.262 0.371", "O -2.043 -0.196 -1.468", "Mo -0.436 1.488 1.561", "O -0.786 2.576 2.829", "O 1.294 1.788 1.005", "O -1.636 1.793 0.181", "O -0.592 -0.130 2.115", "O 2.556 -0.039 -0.262", "H -0.776 -1.587 1.077", "H -1.809 1.051 -0.488", "H 1.822 1.061 0.497", "H 1.892 -0.417 -0.895", "H 3.263 0.330 -0.815"]}, "run_times": ["search by a learned potential (OrbMol-v2) plus a model of solvation, 5 runs (5 to 16 atoms): 34 to 1,166 s each on 16 vCPUs (AMD EPYC).", "convergence of saddles, with the descents to their ends, by B3LYP-D4 in C-PCM water, in PySCF (16 atoms): 427 s on 8 vCPUs (AMD EPYC).", "relaxation of the lowest candidates by B3LYP-D4 in C-PCM water, in PySCF, 4 runs (11 to 16 atoms): 103 to 548 s each on 8 vCPUs (AMD EPYC, Intel Xeon).", "vibrations by B3LYP-D4 in C-PCM water, in PySCF, 4 runs (11 to 16 atoms): 165 to 459 s each on 16 vCPUs (AMD EPYC).", "def2-TZVPD single points in PySCF, in four functionals in SMD water, and in ωB97M-V also in C-PCM and a vacuum, 8 runs (3 to 16 atoms): 18 to 917 s each on 4 vCPUs (AMD EPYC, Intel Xeon).", "search by a learned potential (OrbMol-v2) plus a model of solvation, 3 runs (3 to 7 atoms): 10 to 234 s each on 4 vCPUs (AMD EPYC).", "relaxation of the lowest candidates by B3LYP-D4 in C-PCM water, in PySCF, 3 runs (3 to 7 atoms): 17 to 100 s each on 4 vCPUs (AMD EPYC).", "vibrations by B3LYP-D4 in C-PCM water, in PySCF, 3 runs (3 to 7 atoms): 7 to 68 s each on 4 vCPUs (AMD EPYC)."]}